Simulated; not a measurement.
{"formula": "K10Po4Se", "space_group": "I4/m", "property": "orbital make-up of the electronic states", "method": {"name": "r²SCAN+rVV10, with Löwdin's projections of the states", "program": "our DFT code", "known_error": "In our tests on 61 crystals, our DFT code and VASP agreed within 0.05 eV on a centre and 1 point on a share nine times in ten, but another choice of orbitals often changes a share by 10 to 60% of itself, and typically moves a centre by 0.1 eV, or by 0.3 for an early metal's d and 0.7 for a metal's p."}, "notes": ["Our DFT code projects the states on free atoms' orbitals, made orthogonal by Löwdin's method, and our own script averages over energy, so counts and shares are approximate.", "A shell's centre is the mean energy of the middle 80% of its filled states, over all its element's atoms, and its marks are the means around their 10% and 90% points. Its count includes its share of the bonds, so a formally empty shell has one too.", "Energies are from the valence-band top, and states are counted down to −17 eV. A shell may have gaps between its marks, so its centre is a mean and needn't be a level. Weight in a distant band can pull a mark far out, and the centre too.", "The shares of the highest filled and the lowest empty state are means over any states that are degenerate with them. Those within 0.3 eV can differ, since a flatter band nearby can outweigh that state.", "These states are calculated without spin–orbit coupling, which would split Po 6p and Se 4p.", "The remaining notes are on the crystal's structure and ground state.", "Nearly all the compounds of Po from which the hull is built are copies of like elements' compounds, so a missing competing phase is likelier than usual.", "Without spin–orbit coupling, the gap in r²SCAN+rVV10 of a compound of Pb, Bi or Po can be far wider than the real one, as it is in PbTe and Bi₂Te₃.", "With spin–orbit coupling a gap in r²SCAN+rVV10 is usually too narrow, so it needn't be nearer the real one than the gap without."], "caution": "Some of these results are doubtful; see the notes after them.", "values": {"filled_shells": {"K 3p": {"electrons_per_atom": 6.0, "centre_eV": -13.61, "lower_mark_eV": -13.7, "upper_mark_eV": -13.5}, "Po 6p": {"electrons_per_atom": 5.3, "centre_eV": -0.25, "lower_mark_eV": -0.7, "upper_mark_eV": 0.0}, "Se 4p": {"electrons_per_atom": 5.4, "centre_eV": -0.49, "lower_mark_eV": -0.8, "upper_mark_eV": -0.2}}, "shares_within_0.3_eV_of_the_valence_band_top_percent": {"Po 6p": 85, "Se 4p": 10, "the rest": 5}, "shares_within_0.3_eV_of_the_conduction_band_bottom_percent": {"Po 6p": 4, "Se 4p": 1, "the rest": 95}, "shares_of_the_highest_filled_state_percent": {"Po 6p": 97, "the rest": 3}, "shares_of_the_lowest_empty_state_percent": {"the rest": 100}}, "structure": {"cell": {"a": 12.893, "c": 8.167}, "sites": [["K", "4d", 0, 0.5, 0.25], ["K", "16i", 0.0962, 0.1919, 0.239], ["Po", "8h", 0.2027, 0.3992, 0], ["Se", "2a", 0, 0, 0]], "relaxed_in": "r²SCAN+rVV10", "starting_structure": "a guess, made by putting other elements into another crystal's structure, with its cell estimated from like compounds, by learned potentials and a fit to DFT's volumes"}, "ground_state": {"method": "r²SCAN+rVV10", "program": "our DFT code", "energy_above_hull_meV_per_atom": 11, "magnetic_order": "none"}, "notes_on_the_results": {"notes": ["The highest energy at which K 3p holds most of the states is −13.47 eV, and the next band begins 2.65 eV above that.", "The rest of the states lies in shells that aren't named, such as most elements' outer s, or in no orbital, as between the atoms. At the conduction-band bottom it is so large that the named shells are a poor description. Most metals' empty p shells aren't projected on, so their neighbours' counts and shares take in part of that weight."]}, "run_times": {"this_property": ["Our DFT code, r²SCAN+rVV10 single point with density of states (15 atoms, 4×4×4 k-mesh, 8×8×8 k-mesh for the density of states): 89 s on 16 vCPUs (Intel Xeon)."]}}